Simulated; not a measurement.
{"formula": "AgCoF3", "space_group": "R-3c", "property": "dielectric response", "method": {"name": "r²SCAN+U (U = 2.3 eV on Co) finite displacements for the vibrations and the Born charges, by forces and Berry phases, and HSE06 perturbation theory for the electronic permittivity, at 0 K, in its magnetic order", "program": "dft", "known_error": "In our tests of this method on magnetic insulators in which HSE06 gave a value, most of them with a U, the electronic permittivity was typically 5% from the measured one (12 crystals, whose mean errors reached 10%), and the static one typically 7% (15, many measured at room temperature, whose mean errors reached 21%)."}, "notes": ["Perturbation theory here doesn't take r²SCAN with spin, so the electronic permittivity is HSE06's, on the same structure.", "The indices and the reflectance, at normal incidence, hold well below the gap and above the vibrations, and the polarisability is by Clausius and Mossotti's relation. A single permittivity is a mean over directions, and the single index and the reflectance follow from the mean electronic permittivity. The principal indices are listed lowest first, and the birefringence is their spread.", "Tensors have x along a and y in the plane of a and b, and a Born tensor is that of the atom at its site's listed position, with a row for each direction of the field.", "The listed frequencies are harmonic, at Γ and transverse, with each degenerate set given once. Stability away from Γ wasn't calculated.", "The remaining notes are on the crystal's structure and ground state.", "In our tests on five chlorides and bromides, the gap in r²SCAN with a U was up to 1.5 eV too narrow. We have tested no fluoride, whose gap may be several eV too narrow.", "r²SCAN+U can choose the wrong magnetic order, or give one to a crystal that really has none."], "values": {"static_permittivity": 10.1, "electronic_permittivity": 2.73, "ionic_permittivity": 7.42, "refractive_index": 1.65, "principal_refractive_indices": [1.645, 1.655, 1.655], "birefringence": 0.01, "reflectance_below_the_gap": 0.06, "electronic_polarisability_Å3_per_formula_unit": 5.48, "static_permittivity_tensor": [[7.4, 0, 0], [0, 7.4, 0], [0, 0, 15.6]], "electronic_permittivity_tensor": [[2.74, 0, 0], [0, 2.74, 0], [0, 0, 2.71]], "born_charges_e": [{"site": "Ag", "mean": 1.39, "tensor": [[1.47, 0, 0], [0, 1.47, 0], [0, 0, 1.25]]}, {"site": "Co", "mean": 2.31, "tensor": [[2.29, 0, 0], [0, 2.29, 0], [0, 0, 2.35]]}, {"site": "F", "mean": -1.23, "tensor": [[-1.08, 0, 0], [0, -1.42, -0.26], [0, -0.26, -1.2]]}], "infrared_active_frequencies_cm-1": [68, 97, 145, 155, 241, 285, 403, 431], "permittivity_that_each_adds": [2.45, 1.23, 0.02, 1.61, 0.72, 0.71, 0.25, 0.43], "other_optical_frequencies_cm-1": [29, 56, 96, 210, 210, 225, 264, 286, 319, 502], "highest_polar_longitudinal_frequency_cm-1": 501}, "structure": {"cell": {"a": 5.689, "c": 13.441}, "sites": [["Ag", "6a", 0, 0, 0.25], ["Co", "6b", 0, 0, 0], ["F", "18e", 0.4185, 0, 0.25]], "relaxed_in": "r²SCAN+U (U = 2.3 eV on Co)", "starting_structure": "a calculated one from the Alexandria database"}, "ground_state": {"method": "r²SCAN+U", "program": "dft", "energy_above_hull_meV_per_atom": 0, "magnetic_order": "antiferromagnetic"}, "notes_on_the_results": {"notes": ["Of the 7.42 that the ions add to the mean permittivity, 2.45 comes from the vibration at 68 cm⁻¹ (kinetic energy 51% Ag, 30% F and 19% Co), 1.61 from that at 155 cm⁻¹ (60% F and 39% Co) and 1.23 from that at 97 cm⁻¹ (52% F, 32% Ag and 17% Co). The polar vibrations' mean frequency, weighted by what each adds and taken over inverse squares, is 99 cm⁻¹.", "The lowest optical vibration's kinetic energy is 90% F, and the highest one's 100% F.", "The structure's symmetry forbids piezoelectricity.", "For comparison, the crystal was relaxed again and calculated wholly in PBEsol, with a U of 3.32 eV on Co. Its volume there is 1.2% smaller. Its gap on the k-mesh is then 1.53 eV. That gives a mean electronic permittivity of 3.33 and a static one of 12.0, with the lowest vibration at 19 cm⁻¹. That relaxation, and any run in PBEsol with phonons or Berry phases, count in this record's times, but not in its values."]}, "run_times": {"this_property": ["r²SCAN+U finite-difference Γ-point phonons with their ground state (10 atoms, 5×5×5 k-mesh, spin-polarised): 5.0 min on 16 vCPUs (Intel Xeon).", "r²SCAN+U single point with Berry-phase polarisation (10 atoms, 6×6×6 k-mesh, spin-polarised): 21 s on 4 vCPUs (Intel Xeon).", "r²SCAN+U single point with Berry-phase polarisation, 5 runs (10 atoms, 6×6×6 k-mesh, spin-polarised): 26 to 52 s each on 16 vCPUs, summing to 3.5 min.", "HSE06 single point (10 atoms, 50 k-points, spin-polarised): 55 s on 16 vCPUs (Intel Xeon).", "HSE06 DFPT permittivity and Born charges with their ground state (10 atoms, 50 k-points, further k-points of its own for the field's response, spin-polarised): 9.9 min on 16 vCPUs (Intel Xeon).", "PBEsol+U single point, 5 runs (10 atoms, spin-polarised): from 7 s (50 k-points, light settings) to 13 s (7×7×7 k-mesh) on 4 vCPUs (AMD EPYC), summing to 44 s.", "PBEsol+U search for the lowest filling of the orbitals, 2 runs (10 atoms, 3×3×3 k-mesh, spin-polarised, light settings): 4 to 97 s each on 4 vCPUs (AMD EPYC).", "PBEsol+U relaxation (10 atoms, 4×4×4 k-mesh, spin-polarised, 5 steps): 14 s on 4 vCPUs (AMD EPYC).", "PBEsol+U single point with band energies (10 atoms, 7×7×7 k-mesh, bands at 89 k-points, spin-polarised): 11 s on 16 vCPUs (AMD EPYC).", "PBEsol+U single point with band energies (10 atoms, 7×7×7 k-mesh, bands at 12 k-points, spin-polarised): 17 s on 4 vCPUs (AMD EPYC).", "PBEsol+U DFPT Γ-point phonons, permittivity and Born charges with their ground state (10 atoms, 5×5×5 k-mesh, 6×6×6 k-mesh for the field's response in a reduced basis, 10×10×10 k-mesh for the sum of the electric susceptibility, spin-polarised): 2.5 min on 16 vCPUs (AMD EPYC).", "Together these used 6.1 vCPU-hours."]}}